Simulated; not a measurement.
{"formula": "Ba2RhIr", "space_group": "Amm2", "property": "Mössbauer parameters", "of": {"nucleus": "193Ir"}, "method": {"name": "r²SCAN", "program": "dft", "known_error": "These runs use's own PAW data, which differ from the ground state's."}, "notes": ["Spin–orbit coupling is left out, which can move the gradients at and beside Ir. In our tests it moved some heavy elements' by next to nothing, and Bi's in Bi₂Se₃ by over half."], "caution": "The crystal's structure or ground state is in some doubt; see the notes after the results.", "structure": {"cell": {"a": 4.628, "b": 4.932, "c": 10.747}, "sites": [["Ba", "2a", 0, 0, 0], ["Ba", "2b", 0.5, 0, 0.2937], ["Rh", "2a", 0, 0, 0.6789], ["Ir", "2b", 0.5, 0, 0.6105]], "relaxed_in": "r²SCAN", "starting_structure": "a calculated one from the Alexandria database"}, "values": {"sites": {"Ir": {"isomer_shift_mm_per_s": 2.49, "quadrupole_splitting_mm_per_s": -0.29, "Vzz_1e21_V_per_m2": -1.86, "asymmetry": 0.23, "Vzz_axis": "along c"}}}, "ground_state": {"method": "r²SCAN", "program": "dft", "energy_above_hull_meV_per_atom": 33, "magnetic_order": "none"}, "notes_on_the_results": {"notes": ["The parameters are for atoms at rest. Velocities are for the γ ray of 73 keV. The splitting has the sign of eQVzz, for the ground level's tabulated quadrupole moment Q of +751 mb (Stone, IAEA, INDC(NDS)-0833, 2021).", "By Löwdin's projections in the DFT code, Ir's d orbitals hold 8.08 electrons, and dxy + dx²−y² − (dxz + dyz)/2 − dz² is −0.29, with z along the axis of Vzz. These counts move charge from anions to cations, so they compare only between sites with like neighbours, and to about 0.03 electron. A positive imbalance makes Vzz more positive, but uneven p orbitals, which aren't counted, often outweigh it.", "The isomer shift is against Ir metal, from the density at the nucleus by a straight line that is fitted to the measured shifts of 7 sites. So few sites make the known error itself unsure, and five of them are complex ions, which we calculated in salts of our own choice.", "The remaining notes are on the crystal's structure and ground state.", "Another structure of this formula, one from Alexandria in space group R3m, lies 13 meV per atom below the crystal."]}, "run_times": {"this_property": ["r²SCAN single point with electric field gradients (4 atoms, 8,704 k-points): 4.5 min on 4 vCPUs (Intel Xeon).", "r²SCAN single point with electric field gradients on a coarser k-mesh as a check (4 atoms, 3,360 k-points): 3.6 min on 4 vCPUs (Intel Xeon).", "r²SCAN single point (4 atoms, 1,760 k-points): 91 s on 4 vCPUs (Intel Xeon).", "Together these used 38 vCPU-minutes."]}}